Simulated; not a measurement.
{"guest": "I", "face": "MnP-type RhSi(011)", "about": "I in place of Rh, from the face inwards. That bears on whether it gathers at the face of a growing film of RhSi, or is buried in it. The face was cut from the crystal with a = 5.57, b = 3.11, c = 6.39 Å, with Si outermost.", "method": "Plane-wave PAW DFT in VASP 6.6.1, with its usual datasets at 450 eV. rev-vdW-DF2 made the structures, from the proposals of the learned potential PET-MAD. RPBE, BEEF-vdW and r²SCAN+rVV10 are single points on those, with all lengths scaled to each one's own lattice. The face is an ideal one, in a small cell with no other defect, and energies are electronic unless they say otherwise. The slab is Rh32Si32, 9.8 Å thick with its lowest 20 atoms held, in a cell of 0.79 nm² by 23.6 Å. Its k-mesh is 3×3 for structures and 4×4 shifted for energies, which are extrapolated from a Gaussian smearing of 0.2 eV, and have a dipole correction. The slab's runs have no spin, and each state was tested for a magnet from one start in rev-vdW-DF2. Against rev-vdW-DF2's, lengths are +0.8% in RPBE, +0.5% in BEEF-vdW, -0.5% in r²SCAN+rVV10. The guest is counted from HI less ½ H2, in the gas, and the atom that it replaces from solid Rh, which needn't be in equilibrium with this compound.", "search": "One Rh atom was replaced in each of 3 of its planes. At each site, PET-MAD relaxed 32 starts up to 1.5 Å off the site, and DFT the lowest one or two that stayed within 2.4 Å of it and left the other atoms on theirs. Any structure in which whole planes of the film had slid was set aside, even if lower, since these values are for the unfaulted film. The guest may be lower between the atoms, on top of the face, or where a neighbour has filled the site, none of which is sought here, and nor is any barrier.", "known_errors": ["Our check against measurements, mostly quoted ones, had only lone atoms in pure metals, with no halogen and only two on a lattice site. It added the interstitials' zero-point energies. For the deepest H's energy against the enthalpy of solution in the bulk, in 14 cases (H), rev-vdW-DF2 was off by a mean 0.11 eV (24% of their mean size), and by 21% in the changes between them, which met our mark. The first figure is 42% in RPBE, 52% in BEEF-vdW and 23% in r²SCAN+rVV10. For the face's state against the deepest, beside the enthalpy of segregation, in 15 cases (C, S, Si and H), rev-vdW-DF2 was off by a mean 0.29 eV (23% of their mean size), and by 56% in the changes between them, which missed our mark. The first figure is 25% in RPBE, 25% in BEEF-vdW and 30% in r²SCAN+rVV10. Those on a lattice site were off by 0.70 eV (50%) and 0.75 eV (79%), against measurements that we had marked beforehand as weak.", "In random samples, the differences between a case's states and tops moved by a mean 0.01 eV (1% of their mean size) and at most 0.10 eV, in 174 cases, with two more k-points each way in rev-vdW-DF2. Lone atoms' formation energies then moved by a mean 0.01 eV (1% of their mean size) and at most 0.14 eV, in 171 cases. The Bader charges' grid wasn't tested.", "Our DFT code, a second code with its own datasets, differed on the energies between states and tops by a mean 0.02 eV (1% of their mean size) and at most 0.14 eV, in 122 cases, and in r²SCAN+rVV10 by a mean 0.02 eV (1% of their mean size) and at most 0.15 eV, in 122 cases. It didn't repeat the formation energies.", "On lattice sites, a larger slab moved those differences in rev-vdW-DF2 by a mean 0.11 eV (13% of their mean size) and at most 0.53 eV, in 18 cases, and the formation energies by a mean 0.09 eV (5% of their mean size) and at most 0.59 eV, in 20 cases.", "Between the atoms, a larger slab moved those differences in rev-vdW-DF2 by a mean 0.08 eV (4% of their mean size) and at most 0.37 eV, in 9 cases, and the formation energies by a mean 0.05 eV (4% of their mean size) and at most 0.20 eV, in 9 cases.", "With three times the starts, on the same potential, 1 of 119 states and 1 of 15 tops were new or over 0.05 eV lower."], "sites": [{"site_under_the_outermost_atoms_Å": 0.5, "the_guest_lies": "beside or over the vacancy, rather than in it", "formation_energy_eV": {"rev-vdW-DF2": 0.39, "RPBE": 1.16, "BEEF-vdW": 0.8, "r²SCAN+rVV10": 0.68, "range": "0.77 eV, 102% of their mean size", "signs": "agree"}, "in_rev-vdW-DF2": {"move_off_the_site_Å": 2.39, "height_over_the_clean_face's_outermost_atoms_Å": 1.53, "nearest_neighbours_Å": {"Rh": [2.76], "Si": [2.85]}, "bader_charge_e": -0.25, "largest_move_of_a_film_atom_Å": 0.29, "it_and_its_neighbours_Å": "I 0.00 0.00 1.53; Rh 1.02 1.35 -0.64; Si -0.14 -2.42 0.03"}}, {"site_under_the_outermost_atoms_Å": 0.8, "outcome": "No minimum was found with the guest on that site. DFT's starts ended 2 with the guest over 2.4 Å from the site."}, {"site_under_the_outermost_atoms_Å": 3.3, "outcome": "No minimum was found with the guest on that site. DFT's starts ended 3 with one of the film's atoms moved by over 1.5 Å."}], "run_times": ["rev-vdW-DF2 single points on a crystal at several volumes in VASP, 2 runs (1 to 8 atoms): 361 to 872 s each on 16 vCPUs (AMD EPYC).", "RPBE single points on a crystal at several volumes in VASP, 2 runs (1 to 8 atoms): 28 to 295 s each on 16 vCPUs (AMD EPYC, Intel Xeon).", "BEEF-vdW single points on a crystal at several volumes in VASP, 2 runs (1 to 8 atoms): 242 to 846 s each on 16 vCPUs (AMD EPYC, Intel Xeon).", "r²SCAN+rVV10 single points on a crystal at several volumes in VASP, 2 runs (1 to 8 atoms): 82 to 819 s each on 16 vCPUs (AMD EPYC).", "a search with the learned potential PET-MAD, 4 runs (64 atoms): 43 to 122 s each on 16 vCPUs (AMD EPYC).", "rev-vdW-DF2 relaxation of a slab in VASP, with the learned potential PET-MAD choosing the steps, 9 runs (64 atoms): 722 to 4,800 s each on 16 vCPUs (AMD EPYC, Intel Xeon).", "rev-vdW-DF2 single point on a slab in VASP, with Bader's charges by critic2, 2 runs (64 atoms): 755 to 890 s each on 16 vCPUs (AMD EPYC).", "RPBE, BEEF-vdW and r²SCAN+rVV10 single points on a slab in VASP, 2 runs (64 atoms): 2,163 to 3,093 s each on 16 vCPUs (AMD EPYC).", "rev-vdW-DF2 test for spin in VASP, 2 runs (64 atoms): 1,634 to 1,783 s each on 16 vCPUs (AMD EPYC).", "rev-vdW-DF2 relaxation of a molecule, and its single points in four functionals, in VASP, 2 runs (2 atoms): 132 to 291 s each on 16 vCPUs (AMD EPYC, Intel Xeon)."]}